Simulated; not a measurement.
{"formula": "C13H10N2O3", "space_group": "P-1", "property": "effective masses", "method": {"name": "r²SCAN+rVV10 without spin–orbit coupling or phonons, as the bare bands' conductivity masses, averaged over each edge's carriers at 300 K", "program": "The DFT code and BoltzTraP2 26.3.1"}, "notes": ["A carrier's mass is the harmonic mean over directions.", "The distance to the next band is the least at one k-point, among the states within 0.1 eV of the edge.", "Coordinates of k are in the reciprocal axes of the conventional cell."], "caution": "Some of these results are doubtful; see the notes after them.", "values": {"electron_mass_mₑ": 6.2, "electron_masses_by_direction_mₑ": {"at 14° from a": 3.8, "at 6° from [111]": 6.6, "at 20° from [01−1]": 14}, "electron_density_of_states_mass_mₑ": 6.1, "effective_density_of_conduction_states_at_300_K_per_cm3": 3.7e+20, "conduction_bottom_at": "near k = (0.46, 0.37, 0.06)", "distance_to_the_next_conduction_band_eV": 0.0, "hole_mass_mₑ": 11, "hole_masses_by_direction_mₑ": {"at 10° from a": 4.6, "at 10° from [1−11]": 30, "at 20° from the normal to the ac plane": 35}, "hole_density_of_states_mass_mₑ": 10, "effective_density_of_valence_states_at_300_K_per_cm3": 8.1e+20, "valence_top_at": "near k = (−0.04, 0.03, 0.28)", "distance_to_the_next_valence_band_eV": 0.0}, "structure": {"cell": {"a": 5.196, "b": 7.904, "c": 12.945, "alpha": 100.91, "beta": 98.59, "gamma": 92.15}, "sites": [["C", "2i", 0.0651, 0.4507, 0.1563], ["C", "2i", 0.0793, 0.3527, 0.7008], ["C", "2i", 0.1195, 0.441, 0.806], ["C", "2i", 0.1465, 0.6266, 0.3677], ["C", "2i", 0.2037, 0.9345, 0.8046], ["C", "2i", 0.1993, 0.8456, 0.701], ["C", "2i", 0.288, 0.4287, 0.2252], ["C", "2i", 0.3302, 0.5158, 0.3308], ["C", "2i", 0.4005, 0.063, 0.8475], ["C", "2i", 0.3936, 0.8838, 0.6434], ["C", "2i", 0.4089, 0.7889, 0.5336], ["C", "2i", 0.4043, 0.896, 0.2078], ["C", "2i", 0.4077, 0.9887, 0.3098], ["H", "2i", 0.0102, 0.754, 0.5011], ["H", "2i", 0.0336, 0.3818, 0.0743], ["H", "2i", 0.0472, 0.7439, 0.6673], ["H", "2i", 0.0587, 0.9049, 0.8516], ["H", "2i", 0.2227, 0.2687, 0.6706], ["H", "2i", 0.2975, 0.4281, 0.8584], ["H", "2i", 0.2566, 0.9634, 0.355], ["H", "2i", 0.2545, 0.7947, 0.1711], ["H", "2i", 0.4303, 0.343, 0.196], ["H", "2i", 0.5048, 0.4998, 0.3839], ["O", "2i", 0.2446, 0.1096, 0.0074], ["O", "2i", 0.3798, 0.2224, 0.4989], ["O", "2i", 0.4391, 0.7168, 0.0099], ["N", "2i", 0.1783, 0.719, 0.474], ["N", "2i", 0.4029, 0.1589, 0.956]], "relaxed_in": "r²SCAN+rVV10", "starting_structure": "a measured one from the Crystallography Open Database"}, "ground_state": {"method": "r²SCAN+rVV10", "program": "dft", "energy_above_hull_meV_per_atom": 314, "magnetic_order": "none"}, "notes_on_the_results": {"notes": ["HSE06 puts the conduction bottom at zone-boundary point k = (0.5, −0.5, 0), so the electrons' masses may differ from these.", "HSE06 puts the valence top at zone-boundary point k = (0, 0, 0.5), so the holes' masses may differ from these.", "The remaining notes are on the crystal's structure and ground state.", "Its volume ends 8% smaller and its cell's b ends 6% shorter than in the measured structure from which it began. The calculation leaves out thermal and zero-point expansion.", "In our tests on crystals of molecules, so narrow a gap in r²SCAN+rVV10 was typically 25 to 40% narrower than HSE06's, which may itself be too narrow."], "on_the_method": {"known_error": "We have no test on crystals of molecules or on bands as narrow as its electrons' and holes', whose masses depend strongly on the functional, and whose real carriers often hop as small polarons."}}, "run_times": {"this_property": ["r²SCAN+rVV10 single point with band energies, 6 runs (56 atoms, 20 k-points): from 11 s (bands at 2 k-points) to 59 s (bands at 320 k-points) on 16 vCPUs (Intel Xeon), summing to 3.4 min.", "BoltzTraP2, band interpolation and Boltzmann transport (56 atoms, 6 bands, 348 irreducible k-points): 5 s on 4 vCPUs (AMD EPYC).", "Together these used 55 vCPU-minutes."]}}